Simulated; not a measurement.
{"formula": "GdFe2", "space_group": "Fd-3m", "property": "relaxed structure and ground state", "method": {"name": "vdW-DF2", "program": "VASP 6.6.1", "in_general": "The crystal is relaxed with density functional theory in VASP, a plane-wave PAW code, using vdW-DF2, a nonlocal van der Waals functional, with spin. DFT starts from a learned potential's guess (PET-MAD or PET-OMat) where that lies near the starting structure, and from the starting structure too where the guess goes far. A few collinear magnetic orders are tried wherever a moment survives, and the relaxation keeps the starting symmetry unless such an order lowers it. All this is at 0 K, for perfectly ordered crystals, without zero-point energy, spin–orbit coupling or a Hubbard U. VASP gives the energies, forces and stresses, and our own optimiser moves the atoms and the cell, with the stress corrected for the finite cutoff.", "caveats": ["This functional's exchange is a GGA's, which makes a magnetic insulator's gap far too narrow, or closes it. In our test rev-vdW-DF2 gave NiCl₂ 1.0 eV, where HSE06 gave 4.2."]}, "notes": ["This functional's exchange is a GGA's, which makes a magnetic insulator's gap far too narrow, or closes it. In our test rev-vdW-DF2 gave NiCl₂ 1.0 eV, where HSE06 gave 4.2."], "structure": {"origin_choice": 2, "cell": {"a": 7.496}, "sites": [["Gd", "8a", 0.125, 0.125, 0.125], ["Fe", "16d", 0.5, 0.5, 0.5]], "relaxed_in": "vdW-DF2", "starting_structure": "a calculated one from the Materials Project", "before_relaxation": {"space_group": "Fd-3m", "origin_choice": 2, "cell": {"a": 7.38}, "sites": [["Gd", "8a", 0.125, 0.125, 0.125], ["Fe", "16d", 0.5, 0.5, 0.5]]}}, "values": {"volume_Å3_per_atom": 17.55, "density_g_per_cm3": 8.48, "formation_energy_eV_per_atom": -0.11, "band_gap_eV": 0.0, "magnetic_order": "ferrimagnetic", "net_spin_moment_μB_per_formula_unit": 3.52, "largest_atomic_spin_moment_μB": 7.33}, "notes_on_the_results": {"notes": ["Relaxed GdFe₂: space group Fd-3m, 6 atoms in the primitive cell, 17.55 Å³ per atom, 8.48 g/cm³", "Neighbours: Gd has 12 Fe at 3.11 Å and 4 Gd at 3.25 Å. Fe has 6 Fe at 2.65 Å and 6 Gd at 3.11 Å [icosahedron].", "Formation energy: −0.110 eV per atom, from hcp Gd (space group P6_3/mmc, antiferromagnetic in vdW-DF2, unlike the real metal) and ferromagnetic bcc Fe (space group Im-3m).", "Magnetism: ferrimagnetic, with a net moment of 3.52 μB per formula unit (μ₀M = 0.780 T). Spins are parallel out to 2.65 Å, and opposed in all of the Fe–Gd pairs at 3.11 Å and in none of the Gd–Gd pairs at 3.25 Å. The moments within atomic spheres, whose radii are about 0.4 of each atom's shortest bond and so grow with it, are Gd 7.33, Fe −2.18 μB.", "This is the lowest state found from 17 collinear starts. On the structure relaxed from parallel spins, rougher runs with fewer k-points give the states these energies in meV per Gd or Fe atom, by the share of pairs that are opposed: this order (none of Fe–Fe at 2.64 Å, none of Gd–Gd at 3.24 Å and all of Fe–Gd at 3.10 Å), −83; none of Fe–Fe at 2.64 Å, all of Gd–Gd at 3.24 Å and half of Fe–Gd at 3.10 Å, −39; 1/4 of Fe–Fe at 2.64 Å, 3/4 of Gd–Gd at 3.24 Å and 5/8 of Fe–Gd at 3.10 Å, −6.6; parallel, 0. With each relaxed and with the full k-points, the lowest of them no longer lies lower. The list leaves out further states, from +17.4 up.", "Band gap (vdW-DF2): none, so it is a metal. The density of states at the Fermi level, averaged over about 0.1 eV, is 1.39 per eV per atom. Its spin polarisation is 34%, in favour of the majority spin."]}, "run_times": {"this_calculation": ["VASP, vdW-DF2 single point, 21 runs (spin-polarised): from 45 s (6 atoms, 4×4×4 k-mesh, light settings) to 56 min (12 atoms, 108 k-points, light settings) on 16 vCPUs, summing to 4.6 h.", "The learned potential PET-OMat, finite-difference Hessian to precondition DFT's relaxation, 3 runs: from 10 s (6 atoms) to 14 s (12 atoms) on 4 vCPUs (AMD EPYC), summing to 34 s.", "VASP, vdW-DF2 relaxation, 2 runs (6 atoms, spin-polarised): 23 min (6×6×6 k-mesh, 4 steps) and 31 min (432 k-points, 3 steps) on 16 vCPUs (AMD EPYC).", "VASP, vdW-DF2 relaxation, with its SCF unconverged, 2 runs (12 atoms, 96 k-points, spin-polarised): 2.4 to 3.4 h each on 16 vCPUs (AMD EPYC).", "VASP, check of an input that wasn't run, unfinished: 2 s on 16 vCPUs (AMD EPYC).", "VASP, vdW-DF2 single point with band energies (6 atoms, 432 k-points, bands at 45 k-points, spin-polarised): 4.2 min on 16 vCPUs (AMD EPYC).", "Together these used 183 vCPU-hours."]}}